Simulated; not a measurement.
{"material": "amorphous Hf₆₈Ta₂₀Si₁₂ oxide", "family": "amorphous high-κ oxides", "design": {"base": "Hf", "second": "Ta", "second_percent": 20, "third": "Si", "third_percent": 12, "fourth": null, "fourth_percent": 0, "nitrogen": 0}, "nominal_atomic_percent": {"Hf": 21.94, "O": 67.74, "Si": 3.87, "Ta": 6.45}, "method": "The learned potential PET-MAD-S 1.6 cooled 6 melts of about 99 atoms (starting temperature 4100 to 4500 K) at 91 to 99 K/ps, with its pressure corrected to DFT's, to 45% of their starting temperature, and then to 300 K in a few ps. r²SCAN+rVV10 then relaxed each glass's atoms and volume at 0 K. Springs kept the hot anions from pairing. So fast a quench leaves more disorder than a real glass has, and the composition may really crystallise or unmix. VASP then calculated the cells in r²SCAN+rVV10 at one k-point, without spin. A cell counts as relaxed if no force is over 0.15 eV/Å. A learned potential proposes how the ions follow a strain or a field, and directions in which it slides are pinned. That can leave one cell's modulus a fifth too high. The moduli are Voigt's averages, an upper bound. Neighbours are counted within 1.32 times the cation's usual distance to its three nearest anions, and their means are over the cations. The mean bond length averages each kind of bond's median. The formation energy is from the elements' crystals and molecules, whose runs had their own cutoff and k-meshes, with no correction. The electrons' responses are plain r²SCAN's. The spectrum is of independent electrons on a finer mesh, with the empty bands raised by HSE06's shift. Tauc's line is fitted where α is 30,000 to 200,000 per cm, and no gap is given where it ends well below the cells' lowest transitions. The index is at 633 nm, from ε∞ in a finite field, with that spectrum's dispersion.", "check_against_measurements": {"summary": "Against measurements on dense films and bulk glasses of oxides and oxynitrides, this method's mean error, and its root-mean-square error in a change, were: density 1% low and 5% (45 cases); Young's modulus 18% low and 21% (29 cases); index 1% high and 3% (34 cases); dielectric constant κ 3% low and 37% (76 cases); Tauc gap 13% low and 23% (31 cases, and 1 with no value). Over amorphous materials of all sorts, they were 1% high and 2% for 50 bond lengths, and 1% high and 13% for 53 coordination numbers. No formation energy or thermal conductivity was compared.", "properties": {"density": {"bar": "met", "least_change_taken_as_resolved": "12%"}, "Young's modulus": {"bar": "missed, with an error in a change of 21% (23% among films), against a bar of 11% and 64% for predicting no change", "least_change_taken_as_resolved": "26%"}, "refractive index": {"bar": "missed, with an error in a change of 4.1% among films, against a bar of 3.5% and 19% for predicting no change", "least_change_taken_as_resolved": "7%"}, "dielectric constant κ": {"bar": "missed, with an error in a change of 37% (45% among films), against a bar of 15% and 90% for predicting no change", "least_change_taken_as_resolved": "57%"}, "Tauc gap": {"bar": "missed, with an error in a change of 23%, against a bar of 9% and 39% for predicting no change", "least_change_taken_as_resolved": "26%"}, "mean bond length": {"bar": "missed, with an error in a change of 2.7% among films, against a bar of 2% and 22% for predicting no change", "least_change_taken_as_resolved": "4%"}, "mean coordination number": {"bar": "missed, with an error in a change of 13% (15% among films), against a bar of 10% and 69% for predicting no change", "least_change_taken_as_resolved": "17%"}}}, "density_g_per_cm3": {"mean": 8.135, "standard_error": 0.187, "cells": 6}, "youngs_modulus_gpa": {"mean": 120.163, "standard_error": 11.698, "cells": 5}, "refractive_index": {"mean": 2.0, "standard_error": 0.028, "cells": 4}, "static_dielectric_constant": {"mean": 14.932, "standard_error": 1.501, "cells": 4}, "tauc_gap_ev": {"mean": 5.138, "standard_error": 0.125, "cells": 4}, "mean_coordination": {"mean": 5.859, "standard_error": 0.091, "cells": 6}, "mean_bond_length_angstrom": {"mean": 2.037, "standard_error": 0.005, "cells": 6}, "formation_energy_ev_per_atom": {"mean": -3.467, "standard_error": 0.011, "cells": 6}, "reuss_lower_bound_on_youngs_modulus_gpa": 105.594, "neighbours": {"Hf": {"O": {"number": 6.229, "median_distance_angstrom": 2.102}}, "O": {"Hf": {"number": 2.025, "median_distance_angstrom": 2.102}, "Si": {"number": 0.231, "median_distance_angstrom": 1.633}, "Ta": {"number": 0.536, "median_distance_angstrom": 1.968}}, "Si": {"O": {"number": 4.043, "median_distance_angstrom": 1.633}}, "Ta": {"O": {"number": 5.684, "median_distance_angstrom": 1.968}}}, "spectrum": {"note": "Near and below the gap it includes the defect states that so fast a quench leaves.", "photon_energy_ev": [4.1, 4.6, 5.1, 5.6, 6.1, 6.6, 7.1, 7.6, 8.1], "epsilon_2": [0.0, 0.0, 0.033, 0.283, 1.051, 2.2, 3.245, 4.163, 4.744]}, "notes_on_the_results": {"remarks": ["Cell 6 gave no elastic constants. They came out unstable, which this method's noise can cause.", "HSE06's highest filled and lowest empty levels at Γ, which may be a defect's, lie 4.92, 4.76, 5.49, 4.73 eV apart in the cells. It puts the six levels on each side of the gap 1.11 eV further apart, on average, than r²SCAN does.", "Tauc's line is fitted to the cells' mean r²SCAN spectrum of independent electrons, raised by that much, where α is 30,000 to 200,000 cm⁻¹. α first reaches 10,000 cm⁻¹ at 5.35 eV and 100,000 cm⁻¹ at 6.00 eV.", "The cells' own indices are 2.003, 2.073, 1.982, 1.938, and those cells' mean density is 7.978 g/cm³."]}, "run_times": ["melt and quench on the learned potential PET-MAD-S 1.6 (with VASP's single points, to correct its pressure), 6 runs (96 to 103 atoms): 5,696 to 6,505 s each on 4 vCPUs (AMD EPYC).", "r²SCAN+rVV10 relaxation in VASP, 6 runs (96 to 103 atoms): 286 to 628 s each on 16 vCPUs (AMD EPYC).", "r²SCAN response to a field in VASP, 4 runs (96 to 103 atoms): 1,604 to 3,162 s each on 16 vCPUs (AMD EPYC).", "r²SCAN+rVV10 force constants in VASP, 4 runs (96 to 103 atoms): 616 to 1,574 s each on 16 vCPUs (AMD EPYC).", "r²SCAN+rVV10 elastic constants in VASP, 5 runs (96 to 103 atoms): 809 to 3,695 s each on 16 vCPUs (AMD EPYC, Intel Xeon).", "HSE06 levels in VASP, 4 runs (96 to 103 atoms): 265 to 429 s each on 16 vCPUs (AMD EPYC).", "r²SCAN optical spectrum in VASP, 4 runs (96 to 103 atoms): 784 to 995 s each on 16 vCPUs (AMD EPYC).", "r²SCAN+rVV10 elastic constants in VASP, with no result: 1,272 s on 16 vCPUs (AMD EPYC)."]}